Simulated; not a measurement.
{"material": "amorphous Al₅₀Ti₅₀ oxide", "nominal_atomic_percent": {"Al": 18.18, "O": 63.64, "Ti": 18.18}, "how_its_cells_were_made": "The learned potential PET-MAD-S 1.6 cooled 6 melts of about 99 atoms (starting temperature 3100 to 3400 K) at 67 to 75 K/ps, with its pressure corrected to DFT's, to 45% of their starting temperature, and then to 300 K in a few ps. VASP, in r²SCAN+rVV10 without spin, then relaxed each glass's atoms and volume at 0 K. Springs kept the hot anions from pairing. So fast a quench leaves more disorder than a real glass has, and the composition may really crystallise or unmix.", "cell": "Number 6 of 6. One cell's values scatter about the glass's.", "atoms_in_the_cell": {"Al": 18, "O": 63, "Ti": 18}, "structure": {"method": "A learned potential's quench, last relaxed in r²SCAN+rVV10 by our DFT code.", "cubic_cell_side_angstrom": 10.229, "positions_angstrom": {"Al": [[3.88, 1.27, 3.27], [7.52, 1.39, 7.8], [4.56, 5.46, 5.01], [6.33, 6.42, 2.58], [6.15, 0.5, 0.5], [1.21, 4.77, 2.2], [2.17, 3.07, 4.94], [2.59, 7.32, 1.94], [4.96, 9.01, 2.72], [7.28, 0.86, 2.93], [2.26, 1.0, 0.27], [7.6, 5.06, 4.89], [7.43, 8.33, 4.74], [10.07, 3.12, 0.17], [6.24, 7.25, 7.04], [2.19, 3.93, 9.27], [1.05, 6.08, 7.13], [9.34, 0.15, 0.37]], "O": [[0.42, 3.27, 8.67], [10.11, 9.57, 1.93], [0.06, 5.96, 2.65], [1.28, 4.11, 0.57], [3.87, 2.92, 2.39], [6.11, 4.24, 5.4], [2.3, 9.68, 9.64], [5.14, 5.25, 3.24], [7.66, 10.13, 4.31], [0.93, 2.54, 6.08], [3.88, 7.02, 4.45], [7.9, 3.17, 7.89], [2.35, 5.17, 7.97], [3.59, 3.98, 5.36], [5.05, 1.59, 4.68], [8.72, 1.49, 6.39], [4.8, 6.09, 6.74], [0.39, 1.41, 0.33], [7.7, 7.62, 8.22], [7.84, 0.65, 1.23], [2.83, 2.25, 9.34], [3.06, 7.35, 9.17], [3.03, 9.32, 6.3], [7.63, 5.29, 3.06], [3.93, 8.34, 1.46], [4.61, 9.92, 8.07], [0.43, 7.49, 8.0], [8.85, 7.9, 3.7], [8.35, 3.69, 0.05], [6.27, 8.01, 3.28], [6.07, 3.68, 0.95], [2.8, 5.59, 2.17], [0.45, 0.0, 7.26], [7.58, 2.57, 3.18], [6.12, 8.98, 0.14], [5.59, 0.47, 2.31], [6.35, 1.66, 9.34], [5.96, 8.76, 6.01], [3.79, 4.69, 9.98], [9.87, 8.91, 9.79], [3.51, 1.55, 6.81], [8.19, 7.19, 1.0], [8.87, 3.89, 5.11], [2.5, 0.68, 2.02], [0.89, 9.73, 4.94], [9.61, 3.47, 2.02], [4.35, 0.6, 0.07], [8.4, 0.19, 8.77], [5.28, 7.53, 8.63], [1.77, 8.32, 3.17], [1.21, 3.75, 3.66], [5.68, 6.33, 0.97], [6.39, 5.45, 8.93], [7.2, 6.64, 5.55], [5.07, 3.35, 7.98], [9.87, 5.1, 6.98], [1.2, 7.32, 0.86], [4.06, 9.69, 4.05], [1.57, 6.78, 5.65], [9.88, 1.19, 3.74], [8.64, 8.85, 6.18], [6.02, 1.27, 6.84], [2.42, 1.41, 4.38]], "Ti": [[1.13, 10.2, 3.08], [4.78, 10.18, 5.93], [5.1, 2.87, 6.05], [7.68, 3.82, 1.86], [2.52, 8.06, 4.92], [9.69, 3.36, 7.1], [6.82, 7.21, 10.02], [9.69, 2.97, 3.79], [9.65, 7.55, 2.2], [4.48, 1.53, 8.56], [9.3, 0.14, 5.4], [1.82, 0.59, 6.32], [4.25, 8.9, 9.58], [1.33, 8.13, 9.51], [6.68, 3.73, 9.23], [4.34, 4.46, 1.69], [4.17, 5.89, 8.55], [9.13, 8.79, 8.02]]}}, "density": {"method": "The volume that VASP's r²SCAN+rVV10 gave after the learned potential's quench.", "known_error": "It was 4% from the measured density (root mean square) in 45 oxide glasses and dense films.", "g_per_cm3": 3.65}, "thermal_conductivity": {"method": "Calculated by the harmonic theory of Allen and Feldman, in r²SCAN+rVV10 without spin, by our plane-wave PAW DFT code. That relaxed the cell's atoms again at its volume, to 0.003 eV/Å, and found its force constants by perturbation theory, at 500 eV and Γ. They were interpolated to 4×4×4 wavevectors, with the long-ranged forces of the Born charges. A mode's diffusivity sums its couplings to the others by the heat flux, and we gave that sum's delta function a Gaussian's standard deviation of 1.4 meV, which is four spacings of the lower half of the modes. The modes have Bose–Einstein statistics, and the structure is frozen at every temperature. Anharmonicity, the long free paths of sound waves, any electrons' heat and a film's interfaces are left out.", "known_error": "It usually reads low, and it failed its check on films. For about 55 bulk oxide glasses at room temperature, it gave a median 0.8 of the measured value, and 0.65 to 1.1 for eight in ten. About a quarter of those were measured as diffusivities, which we multiplied by our own heat capacities. For 19 oxide and nitride films the median was 0.8 too, but that range was 0.5 to 1.6, and it predicted the changes between one laboratory's films no better than assuming none. In–Zn and In–Ga–Zn oxides read 0.45 to 0.75, and no oxide of Hf or Zr could be checked. Other temperatures are nearly unchecked, and the cold values can be much lower still, as Si₃N₄'s was at 100 K.", "at_300_k_w_per_m_k": 1.36, "along_x_y_and_z_at_300_k_w_per_m_k": [1.35, 1.34, 1.38], "by_temperature_w_per_m_k": {"100 K": 0.54, "150 K": 0.842, "200 K": 1.07, "250 K": 1.24, "300 K": 1.36, "400 K": 1.51, "500 K": 1.6, "600 K": 1.65}}, "dielectric_response": {"method": "Perturbation theory in r²SCAN+rVV10 by our DFT code, on a shifted 2×2×2 mesh, with the ions' part from the harmonic modes at Γ. One soft mode can dominate that part in a cell.", "known_error": "These weren't themselves checked against measurements. In 356 oxide cells both constants were a median 2% above those of a method in VASP, whose static constant erred by about 25% against measured oxides. That one was 1.6 to 1.8 times too high for five of nine films with much La or Zr, and only 0.4 to 0.6 of the four highest measured constants, those of Nb₂O₅, SrTa₂O₆, LaLuO₃ and a bismuth borate.", "electronic_dielectric_constant": 4.21, "static_dielectric_constant": 16.7, "mean_born_charges_e": {"Al": 3.18, "O": -2.21, "Ti": 4.56}}, "run_times": ["r²SCAN+rVV10 relaxation, perturbation theory with a field and Allen–Feldman sums in our DFT code (99 atoms): 400 s on 16 vCPUs (AMD EPYC)."]}